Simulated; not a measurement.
{"formula": "CoPtNpO6", "space_group": "P-31c", "property": "electric field gradients and quadrupole couplings", "method": {"name": "r²SCAN+U (U = 2.3 eV on Co and 1 eV on Np)", "program": "dft", "known_error": "In our tests on 74 crystals, none a known magnet or with a U, 83 quadrupole couplings lay typically 10% from the measured ones, but small ones can be far off, and in four salts with nearly degenerate d orbitals Fe's Mössbauer splittings were mostly 1.6 to 3 times too large."}, "notes": ["The gradients are for atoms at rest. Vzz is the tensor's principal value of largest size. A coupling is the size of eQVzz/h, for the isotope's tabulated quadrupole moment Q (Stone, IAEA, INDC(NDS)-0833, 2021).", "Spin–orbit coupling is left out, which can move the gradients at and beside Pt and Np. In our tests it moved some heavy elements' by next to nothing, and Bi's in Bi₂Se₃ by over half.", "The gradients are those of the magnetic state, whose order, uneven filling of the orbitals or slight distortion can give a site a gradient or an asymmetry that the structure's symmetry forbids. Where it makes a site's atoms differ, the largest is given. An NQR line leaves out the hyperfine field of that order, which would split it.", "The remaining notes are on the crystal's structure and ground state.", "The ground state's moments on neptunium are the spins alone, without the orbital moments that spin–orbit coupling brings. The real moments on neptunium, and their order, may be quite different, or they may vanish.", "In our tests on oxides, the gap in r²SCAN with a U missed measured ones by 0.5 eV on average, and was about as often too wide as too narrow.", "r²SCAN+U can choose the wrong magnetic order, or give one to a crystal that really has none."], "caution": "The crystal's structure or ground state is in some doubt; see the notes after the results.", "structure": {"cell": {"a": 5.203, "c": 9.083}, "sites": [["Co", "2b", 0, 0, 0], ["Pt", "2c", "1/3", "2/3", 0.25], ["Np", "2d", "2/3", "1/3", 0.25], ["O", "12i", 0.0091, 0.3413, 0.128]], "relaxed_in": "r²SCAN+U (U = 2.3 eV on Co and 1 eV on Np)", "starting_structure": "a calculated one from the Alexandria database"}, "values": {"sites": {"Co": {"Vzz_1e21_V_per_m2": 9.36, "asymmetry": 0.0, "Vzz_axis": "along c", "isotope": "59Co", "quadrupole_coupling_size_MHz": 95.0, "highest_NQR_line_MHz": 20.4}, "Pt": {"Vzz_1e21_V_per_m2": null}, "Np": {"Vzz_1e21_V_per_m2": null}, "O": {"Vzz_1e21_V_per_m2": 11.1, "asymmetry": 0.77, "isotope": "17O", "quadrupole_coupling_size_MHz": 6.85, "highest_NQR_line_MHz": 1.88}}}, "ground_state": {"method": "r²SCAN+U", "program": "dft", "energy_above_hull_meV_per_atom": 66, "magnetic_order": "ferromagnetic"}, "notes_on_the_results": {"notes": ["In 10²¹ V/m², Vzz comes out as −8.19 (asymmetry 0.00) at Pt. That isn't given as a value, since it's what is left of large parts that cancel, on which our codes have disagreed.", "In 10²¹ V/m², Vzz comes out as +24.7 (asymmetry 0.00) at Np. That isn't given as a value, since the f shell may be partly filled, and this calculation can't be relied on for which of its orbitals are filled.", "By Löwdin's projections, Co's d orbitals hold 7.18 electrons, and dxy + dx²−y² − (dxz + dyz)/2 − dz² is +0.35, with z along the axis of Vzz. These counts move charge from anions to cations, so they compare only between sites with like neighbours, and to about 0.03 electron. A positive imbalance makes Vzz more positive, but uneven p orbitals, which aren't counted, often outweigh it.", "The remaining notes are on the crystal's structure and ground state.", "The electrons with a U may settle in several states, and this is the lowest that a search found in this cell."]}, "run_times": {"this_property": ["r²SCAN+U single point with electric field gradients (18 atoms, 192 k-points, spin-polarised): 34 s on 16 vCPUs (Intel Xeon).", "r²SCAN+U single point (18 atoms, 192 k-points, spin-polarised): 40 s on 16 vCPUs (Intel Xeon).", "Together these used 20 vCPU-minutes."]}}